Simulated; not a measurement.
{"formula": "Bi3AsTe3S3", "space_group": "R3m", "property": "phonon spectrum", "method": {"name": "harmonic phonons by finite displacements in r²SCAN+rVV10", "program": "Our DFT code for the forces and phonopy 4.13 for the interpolation, with our own scripts for the force constants and sums", "known_error": "In our tests of r²SCAN, 11 of 136 crystals with a measured structure had an imaginary mode, and in 7 crystals whose lowest mode was at 20i to 73i cm⁻¹, VASP's lay within 9 cm⁻¹ of it."}, "notes": ["The force constants are from frozen waves at 4 distinct wavevectors, on a superlattice that is at least 8 Å across. One 10.5 Å across wasn't run, since it might have passed our limits on one calculation's memory, time or number of runs.", "The band gap in r²SCAN+rVV10 is too small for Born charges, so the LO–TO splitting is left out near Γ, and the top of each band of modes may be too low. So may the highest frequency, and any gap between the bands may be too wide or not be real.", "The zone's boundary is listed only where a wave doubles the cell.", "The dispersion's lines are in the reciprocal axes of the conventional cell, and run from Γ up to the wave that doubles the primitive cell. A point with * is interpolated, which is least sure for the lowest branches, and can make a real mode imaginary. On a superlattice under 10 Å across, a low mode with * can be off by half or more, as one was in our test of HfVGe. Without the LO–TO splitting, its longitudinal modes may be too low at ζ = 0, and any interpolated point is less sure.", "A negative frequency is an imaginary one.", "Wavevectors q are in the reciprocal axes of the conventional cell.", "The vibrations are calculated without spin–orbit coupling, which can shift them with such heavy atoms.", "The remaining notes are on the crystal's structure and ground state.", "Without spin–orbit coupling, the gap in r²SCAN+rVV10 of a compound of Pb, Bi or Po can be far wider than the real one, as it is in PbTe and Bi₂Te₃.", "With spin–orbit coupling a gap in r²SCAN+rVV10 is usually too narrow, so it needn't be nearer the real one than the gap without."], "caution": "Some of these results are doubtful; see the notes after them.", "values": {"has_imaginary_modes": true, "most_imaginary_frequency_cm-1": -65, "most_imaginary_at": "q = (0, 1/2, 1)", "highest_frequency_cm-1": 248, "optical_frequencies_at_gamma_cm-1": [8, 8, 28, 33, 33, 36, 36, 57, 57, 61, 76, 98, 98, 115, 115, 150, 150, 159, 169, 169, 170, 198, 210, 212, 212, 243, 247], "frequencies_at_zone_boundary_cm-1": {"q = (0, 1/2, 1)": [-65, -41, 40, 46, 48, 51, 53, 54, 68, 73, 77, 78, 92, 100, 101, 112, 112, 126, 133, 140, 144, 152, 162, 167, 173, 185, 194, 198, 206, 238], "q = (1/2, 0, 1/2)": [-65, -41, 40, 46, 48, 51, 53, 54, 68, 73, 77, 78, 92, 100, 100, 112, 113, 126, 134, 140, 143, 153, 162, 167, 173, 185, 194, 198, 206, 238], "q = (0, 0, 3/2)": [6, 6, 11, 11, 17, 21, 33, 33, 36, 36, 59, 59, 62, 76, 96, 96, 115, 115, 150, 150, 160, 169, 169, 170, 198, 212, 212, 238, 240, 247]}, "dispersion_cm-1": {"(ζ, 0, 0)": {"ζ = 0": [0, 0, 0, 8, 8, 28, 33, 33, 36, 36, 57, 57, 61, 76, 98, 98, 115, 115, 150, 150, 159, 169, 169, 170, 198, 210, 212, 212, 243, 247], "ζ = 3/4*": [-11, 22, 31, 40, 42, 42, 44, 49, 62, 65, 74, 86, 97, 107, 112, 118, 122, 123, 146, 150, 153, 155, 162, 169, 176, 182, 197, 206, 216, 230], "ζ = 3/2": [-65, -41, 40, 46, 48, 51, 53, 54, 68, 73, 77, 78, 92, 100, 101, 112, 112, 126, 133, 140, 144, 152, 162, 167, 173, 185, 194, 198, 206, 238]}, "(ζ, ζ, 0)": {"ζ = 0": [0, 0, 0, 8, 8, 28, 33, 33, 36, 36, 57, 57, 61, 76, 98, 98, 115, 115, 150, 150, 159, 169, 169, 170, 198, 210, 212, 212, 243, 247], "ζ = 1/3*": [36, 36, 38, 39, 51, 58, 61, 68, 76, 88, 88, 96, 104, 115, 117, 119, 121, 122, 123, 134, 138, 162, 164, 165, 169, 169, 173, 193, 196, 207], "ζ = 1/2": [-65, -41, 40, 46, 48, 51, 53, 54, 68, 73, 77, 78, 92, 100, 101, 112, 112, 126, 133, 140, 144, 152, 162, 167, 173, 185, 194, 198, 206, 238]}, "(0, 0, ζ)": {"ζ = 0": [0, 0, 0, 8, 8, 28, 33, 33, 36, 36, 57, 57, 61, 76, 98, 98, 115, 115, 150, 150, 159, 169, 169, 170, 198, 210, 212, 212, 243, 247], "ζ = 3/4*": [5, 5, 9, 9, 10, 25, 33, 33, 36, 36, 58, 58, 62, 76, 97, 97, 115, 115, 150, 150, 159, 169, 169, 170, 198, 212, 212, 222, 244, 248], "ζ = 3/2": [6, 6, 11, 11, 17, 21, 33, 33, 36, 36, 59, 59, 62, 76, 96, 96, 115, 115, 150, 150, 160, 169, 169, 170, 198, 212, 212, 238, 240, 247]}}, "density_of_states": {"bin_width_cm-1": 20, "percent_of_modes": [1, 8, 14, 9, 7, 12, 8, 10, 11, 8, 5, 3, 0], "percent_imaginary": 3.6}, "mean_frequency_cm-1": null, "zero_point_energy_meV_per_atom": null, "vibrational_entropy_J_per_K_mol_atoms": null, "isochoric_heat_capacity_J_per_K_mol_atoms": null}, "structure": {"cell": {"a": 4.109, "c": 58.888}, "sites": [["Bi", "3a", 0, 0, 0], ["Bi", "3a", 0, 0, 0.1049], ["Bi", "3a", 0, 0, 0.4996], ["As", "3a", 0, 0, 0.6104], ["Te", "3a", 0, 0, 0.1977], ["Te", "3a", 0, 0, 0.4072], ["Te", "3a", 0, 0, 0.9176], ["S", "3a", 0, 0, 0.3034], ["S", "3a", 0, 0, 0.6905], ["S", "3a", 0, 0, 0.8029]], "relaxed_in": "r²SCAN+rVV10", "starting_structure": "a calculated one, made by putting other elements into a structure from the Materials Project or the Crystallography Open Database and relaxing it with the learned potential PET-OMat"}, "ground_state": {"method": "r²SCAN+rVV10", "program": "our DFT code", "energy_above_hull_meV_per_atom": 39, "magnetic_order": "none"}, "notes_on_the_results": {"notes": ["With so small a gap the electrons are smeared by 0.15 eV, as a metal's are, which can put some of them across it.", "There are imaginary modes at 2 of the 4 wavevectors that were calculated. The lowest calculated mode is 65i cm⁻¹ at q = (0, 1/2, 1). It has 49% of its kinetic energy on S and 40% on As. S moves furthest. So the crystal would distort at 0 K, unless zero-point motion prevents it. Heat can make such a structure stable, which harmonic phonons can't show.", "The sums over the modes don't count as values, since they need every mode to be real. With every imaginary mode, which is 3.6% of all, taken as a real one of the same size, the sums over the zone give a mean frequency of 113 cm⁻¹, a zero-point energy of 21.1 meV per atom, and at 298 K an entropy of 44.9 and a heat capacity of 24.2 J/(K·mol of atoms)."]}, "run_times": {"this_property": ["Our DFT code, r²SCAN+rVV10 single point, 71 runs: from 14 s (10 atoms, 392 k-points) to 1.8 min (20 atoms, 196 k-points) on 16 vCPUs (AMD EPYC), summing to 74 min.", "phonopy, phonon spectrum and thermal properties from given force constants (10 atoms): 2 s on 4 vCPUs (AMD EPYC).", "phonopy, phonon density of states from given force constants (10 atoms): 2 s on 4 vCPUs (AMD EPYC).", "phonopy, phonon dispersion from given force constants (10 atoms): 2 s on 4 vCPUs (AMD EPYC).", "Together these used 20 vCPU-hours."]}}